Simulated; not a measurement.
{"formula": "ZnCo2O4", "space_group": "Fd-3m", "property": "relaxed structure and ground state", "method": {"name": "MS2", "program": "VASP 6.6.1", "in_general": "The crystal is relaxed with density functional theory in VASP, a plane-wave PAW code, using MS2, a meta-GGA functional, with spin. DFT starts from a learned potential's guess (PET-MAD or PET-OMat) where that lies near the starting structure, and from the starting structure too where the guess goes far. A few collinear magnetic orders are tried wherever a moment survives, and the relaxation keeps the starting symmetry unless such an order lowers it. All this is at 0 K, for perfectly ordered crystals, without zero-point energy, spin–orbit coupling, a Hubbard U or long-range dispersion forces. VASP gives the energies, forces and stresses, and our own optimiser moves the atoms and the cell, with the stress corrected for the finite cutoff. In our tests, runs on one structure settled in states up to 0.17 eV per atom apart, and volumes were up to 8% too small."}, "values": {"volume_Å3_per_atom": 9.38, "density_g_per_cm3": 6.25, "formation_energy_eV_per_atom": -1.565, "band_gap_eV": 2.15, "least_direct_gap_eV": 2.18, "magnetic_order": "none"}, "structure": {"origin_choice": 2, "cell": {"a": 8.068}, "sites": [["Zn", "8a", 0.125, 0.125, 0.125], ["Co", "16d", 0.5, 0.5, 0.5], ["O", "32e", 0.2639, 0.2639, 0.2639]], "relaxed_in": "MS2", "starting_structure": "a calculated one from the Materials Project", "before_relaxation": {"space_group": "Fd-3m", "origin_choice": 2, "cell": {"a": 8.067}, "sites": [["Zn", "8a", 0.125, 0.125, 0.125], ["Co", "16d", 0.5, 0.5, 0.5], ["O", "32e", 0.2641, 0.2641, 0.2641]]}}, "notes_on_the_results": {"notes": ["Relaxed ZnCo₂O₄: space group Fd-3m, 14 atoms in the primitive cell, 9.38 Å³ per atom, 6.25 g/cm³", "Neighbours: Zn has 4 O at 1.94 Å [ZnO₄ tetrahedron]. Co has 6 O at 1.91 Å [CoO₆ octahedron, angles 83 to 97°]. O has 3 Co at 1.91 Å and 1 Zn at 1.94 Å. The shortest Co–Co distance is 2.85 Å, Zn–Co 3.34 Å and Zn–Zn 3.49 Å.", "Formation energy: −1.565 eV per atom, from hcp Zn (space group P6_3/mmc), ferromagnetic fcc Co (space group Fm-3m, not its usual form) and O₂ molecules.", "Magnetism: no moments. No lower state came from starting with parallel or opposed spins.", "Band gap (MS2): 2.15 eV, indirect, from a point near k = (1, 0.22, 0.22) to a point near k = (0.89, 0, 0). At their nearest, the two edges' k-points lie 0.26 Å⁻¹ apart. The least direct gap is 2.18 eV, at a point near k = (0.94, 0.06, 0). Here k is in the reciprocal axes of the conventional cell."]}, "run_times": {"this_calculation": ["VASP, MS2 single point, 6 runs (14 atoms): from 75 s (3×3×3 k-mesh, light settings) to 2.4 h (5×5×5 k-mesh, spin-polarised, light settings) on 4 vCPUs, summing to 6.0 h.", "VASP, MS2 single point, 2 runs (28 atoms, 54 k-points, spin-polarised, light settings): 1.7 to 2.7 h each on 16 vCPUs (AMD EPYC).", "The learned potential PET-OMat, finite-difference Hessian to precondition DFT's relaxation (14 atoms): 19 s on 4 vCPUs (AMD EPYC).", "VASP, MS2 relaxation (14 atoms, 4×4×4 k-mesh, 3 steps): 4.2 min on 16 vCPUs (AMD EPYC).", "VASP, MS2 single point with band energies (14 atoms, 4×4×4 k-mesh, bands at 52 k-points): 13 min on 4 vCPUs (AMD EPYC).", "Together these used 96 vCPU-hours."]}}